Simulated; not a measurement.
{"formula": "GaWMoO6", "space_group": "Pc", "property": "electronic permittivity and Born charges", "method": {"name": "HSE06 perturbation theory, with the ions held, on the structure from r²SCAN+U (U = 3 eV on W and 2.7 eV on Mo), in its magnetic order", "program": "dft", "known_error": "In our tests of HSE06 on 15 magnetic insulators, beside four in which it gave no value or didn't finish, the electronic permittivity was typically 6% from the measured one, and no crystal's mean error was much over 10%, except in two compounds of Eu, whose values were 20 and 51% too high, but no tested crystal had a moment on a 4d or 5d metal."}, "notes": ["The indices and the reflectance, at normal incidence, hold well below the gap and above the vibrations, and the polarisability is by Clausius and Mossotti's relation. A single permittivity is a mean over directions, and the single index and the reflectance follow from the mean electronic permittivity. The principal indices are listed lowest first, and the birefringence is their spread.", "Tensors have x along a and y in the plane of a and b, and a Born tensor is that of the atom at its site's listed position, with a row for each direction of the field. An element's sites are numbered in the structure's order.", "The structure's stability wasn't tested in HSE06.", "The values leave out spin–orbit coupling.", "The remaining notes are on the crystal's structure and ground state.", "The gap in r²SCAN+U may be too narrow, but a U on Mo or W can also open a gap in a crystal that is really a metal.", "The magnetic orders were compared without spin–orbit coupling, which is strong on W, and can change which is lowest.", "r²SCAN+U can choose the wrong magnetic order, or give one to a crystal that really has none.", "With a U, an order of the d orbitals can distort a crystal far more than it really does."], "caution": "Some of these results are doubtful; see the notes after them.", "structure": {"cell": {"a": 4.598, "b": 4.6, "c": 10.345, "beta": 115.74}, "sites": [["Ga", "2a", 0, 0.2484, 0], ["W", "2a", 0.3285, 0.2532, 0.3336], ["Mo", "2a", 0.665, 0.247, 0.6641], ["O", "2a", 0.0444, 0.0411, 0.838], ["O", "2a", 0.2966, 0.4573, 0.4951], ["O", "2a", 0.3586, 0.0571, 0.1658], ["O", "2a", 0.6353, 0.4482, 0.8342], ["O", "2a", 0.7005, 0.0561, 0.4988], ["O", "2a", 0.9744, 0.4424, 0.1663]], "relaxed_in": "r²SCAN+U (U = 3 eV on W and 2.7 eV on Mo)", "starting_structure": "a calculated one from the Alexandria database"}, "values": {"electronic_permittivity": 6.15, "refractive_index": 2.48, "principal_refractive_indices": [2.432, 2.443, 2.561], "birefringence": 0.128, "reflectance_below_the_gap": 0.181, "electronic_polarisability_Å3_per_formula_unit": 14.9, "electronic_permittivity_tensor": [[5.92, 0, 0.01], [0, 5.97, 0], [0.01, 0, 6.56]], "born_charges_e": [{"site": "Ga", "mean": 3.9, "tensor": [[3.89, 0.22, -0.08], [0.23, 3.9, 0.1], [-0.15, -0.21, 3.91]]}, {"site": "W", "mean": 6.88, "tensor": [[6.73, 1.62, 0.05], [1.62, 6.82, 0.18], [0.06, -0.05, 7.08]]}, {"site": "Mo", "mean": 5.51, "tensor": [[5.33, 1.21, -0.67], [1.24, 5.33, 0.66], [-0.63, 0.62, 5.88]]}, {"site": "O1", "mean": -2.68, "tensor": [[-2.82, 1.67, -0.04], [1.73, -2.96, 0.02], [-0.23, 0.25, -2.27]]}, {"site": "O2", "mean": -2.48, "tensor": [[-2.01, 0.79, 0.15], [0.83, -2.2, -0.24], [0.47, -0.5, -3.22]]}, {"site": "O3", "mean": -2.75, "tensor": [[-2.82, 1.6, 0.71], [1.56, -2.93, -0.61], [0.71, -0.54, -2.5]]}, {"site": "O4", "mean": -3.07, "tensor": [[-3.33, 1.99, 0.57], [1.94, -3.23, -0.6], [0.46, -0.46, -2.66]]}, {"site": "O5", "mean": -2.56, "tensor": [[-2.1, 0.66, -0.08], [0.62, -1.95, 0.04], [-0.12, 0.08, -3.64]]}, {"site": "O6", "mean": -2.75, "tensor": [[-2.88, 1.49, -0.6], [1.56, -2.77, 0.71], [-0.58, 0.75, -2.59]]}]}, "ground_state": {"method": "r²SCAN+U", "program": "dft", "energy_above_hull_meV_per_atom": 39, "magnetic_order": "antiferromagnetic"}, "notes_on_the_results": {"notes": ["Where the gap without exact exchange is narrow or closed, as it is here, HSE06's electronic permittivity can be far off.", "The remaining notes are on the crystal's structure and ground state.", "The crystal's relaxation began in space group P4_2nm with 18 atoms in the primitive cell, and didn't keep that symmetry.", "A U works against bonds between atoms of Mo or W, and favours moments in their place. In this crystal, atoms of Mo or W have moments, and their polyhedra share edges or faces. Not all such neighbours really bond. But if these do, their moments, their couplings and the gap may be false, and a form with shorter bonds may be more stable. An oxide may also seem much more stable than it is: of 36 with such moments, the U lowered the energy above the hull in 28, and by over 100 meV per atom in 11."]}, "run_times": {"this_property": ["HSE06 single point (18 atoms, 48 k-points, spin-polarised): 9.3 min on 16 vCPUs (AMD EPYC).", "HSE06 DFPT permittivity and Born charges with their ground state (18 atoms, 48 k-points, further k-points of its own for the field's response, spin-polarised): 13 min on 32 vCPUs (AMD EPYC).", "Together these used 9.3 vCPU-hours."]}}